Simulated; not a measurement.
{"title": "Diffusion of Mg through TiSi₂, by Si vacancies", "series": ["Guests in TiSi₂, on the Si site", "Mg in silicides, on a non-metal's site"], "method": "Plane-wave PAW DFT in our DFT code, in a neutral periodic cell of the ideal crystal, of fixed size, at 0 K, with no zero-point energy or spin–orbit coupling. The learned potential PET-OMat-S 1.0 proposed starting structures, and gives none of the values. r²SCAN relaxed them with quicker settings: a 2×2×2 k-mesh, a smearing of 0.2 eV, coarser grids, larger cores for a host's late metals, and plane waves that fade out around 390 eV. r²SCAN's energies are single points at those structures, on a 6×6×5 mesh (interpolated from a coarser one) with that cutoff at 390 eV and a search for lower electronic and magnetic states, and are extrapolated from a smearing of 0.1 eV to none. PBEsol, RPBE and optB86b-vdW gave single points on the coarse mesh, with spin only where r²SCAN has moments and with those structures stretched to each one's own lattice, and take r²SCAN's correction for the mesh. As a second code, VASP repeated r²SCAN's single points on the coarse mesh, at 600 eV and with its own PAW datasets, and takes the same correction. It's left out where its run seems to have lost the guest's moment, or didn't converge.", "search": "The potential found 27 forms and tried 74 paths between them. r²SCAN then made 19 relaxations, screened the saddles that could matter by single points, and made 20 climbing-image elastic bands, from bent starts. No saddle's vibrations were calculated. The search allows one vacancy, within 5.5 Å of the guest, and at most one host atom on a wrong site, so it leaves out clusters of vacancies. This is diffusion through the perfect lattice, while in a real film grain boundaries are often much faster.", "definitions": "The migration barrier is the highest saddle of the lowest path found on which the guest can travel without end, over the defect's lowest form. The pair has to travel as a whole, so the vacancy must also get round the guest, or leave it and come back. A binding energy is positive where the two attract. The activation energies are the highest saddle over the lone guest on its site, with and without the cost of making the vacancy, and hold at low temperature while few guests are paired. But where a vacancy costs less than the binding energy, most guests on these sites are paired in equilibrium, so the one with equilibrium vacancies counts from the pair, and equals the migration barrier. Clusters aren't allowed for. A guest that prefers another sort of site has to pay that difference too. A removed host atom goes to a reservoir at either of two limits. Each is where the host meets that pure element (hexagonal close-packed Ti; diamond-cubic Si) or, if that comes first, where the other element's vacancies cost nothing. Each method has its own limits, which are named as in r²SCAN. These are outer bounds, which ignore antisites, the host's other compounds and any that the guest would form. A relaxation volume is by how much the defect would swell the crystal at a fixed shape (which the bulk modulus also assumes), and directions are on the conventional cell's three axes.", "known_errors": "Against measurements, the main method's activation energies with equilibrium vacancies, taken at a pure element's chemical potential or midway between the two and not at these records' narrower limits, were 51% off on average (2.25 eV, and at worst 101% too high, for Mo in MoSi₂) for 10 cases in TiC, ZrC, NbC, NiAl, MoSi₂, TiSi₂, CoSi₂ and TiN, and 9 were too high. That misses our mark for the values. The other functionals erred alike. The cell's size and the search's limits explain a part. The rest, which wasn't tested, is probably that real samples are off stoichiometry, and diffuse by clusters of defects or along boundaries. So diffusion in a real film may be many decades faster. The barrier wasn't checked apart from the other terms. In tests, a final mesh 1.6 times as dense moved 9 barriers by 0.01 eV on average (0.4% of their size, and 0.03 eV at most), and 21 vacancies' formation energies by 0.03 eV on average (1.4% of their size, and 0.13 eV at most). Cells of twice the size moved 14 barriers by 0.09 eV on average (3.0% of their size, and 0.39 eV at most), and 12 vacancies' formation energies by 0.07 eV on average (2.3% of their size, and 0.29 eV at most). VASP in our DFT code's place moved 7 barriers by 0.01 eV on average (0.3% of their size, and 0.02 eV at most), and 4 vacancies' formation energies by 0.01 eV on average (0.3% of their size, and 0.02 eV at most). The search can miss a lower path or form. Of 53 routes that a test searched again, twice as hard and with other potentials, 4 ended with a saddle or a resting form over 0.1 eV lower, and 2 with one that much higher, by up to 23% of the barrier. Binding energies are less sure in proportion. The denser mesh moved 7 of them by 0.03 eV on average (9% of their size, and 0.06 eV at most), and the larger cells moved 10 by 0.04 eV (10%, and 0.14 eV at most).", "host": {"name": "TiSi₂", "structure": "the C54 phase", "space_group": "Fddd (70)", "r²SCAN lattice constants, Å": [4.779, 8.227, 8.523], "r²SCAN bulk modulus, GPa": 151, "supercell": "96 sites, at least 11.85 Å from their images", "formation energy, eV per atom": {"r²SCAN": -0.53, "PBEsol": -0.67, "RPBE": -0.52, "optB86b-vdW": -0.55, "r²SCAN in VASP": -0.52}, "r²SCAN mean Bader charges, e": {"Ti": 1.25, "Si": -0.62}, "r²SCAN chemical potentials, in eV from the pure elements'": {"Ti-rich": {"Ti": 0.0, "Si": -0.79}, "Si-rich": {"Ti": -1.59, "Si": 0.0}}}, "values": {"migration barrier, eV": {"r²SCAN": 1.11, "PBEsol": 1.15, "RPBE": 1.03, "optB86b-vdW": 1.03, "r²SCAN in VASP": 1.1}, "vacancy's formation energy, eV": {"against pure Si": {"r²SCAN": 2.46, "PBEsol": 2.91, "RPBE": 2.34, "optB86b-vdW": 2.54, "r²SCAN in VASP": 2.44}, "Ti-rich": {"r²SCAN": 1.67, "PBEsol": 1.91, "RPBE": 1.56, "optB86b-vdW": 1.72, "r²SCAN in VASP": 1.66}, "Si-rich": {"r²SCAN": 2.46, "PBEsol": 2.91, "RPBE": 2.34, "optB86b-vdW": 2.54, "r²SCAN in VASP": 2.44}}, "activation energy with equilibrium vacancies, eV": {"Ti-rich": {"r²SCAN": 2.33, "PBEsol": 2.57, "RPBE": 2.17, "optB86b-vdW": 2.31, "r²SCAN in VASP": 2.32}, "Si-rich": {"r²SCAN": 3.12, "PBEsol": 3.57, "RPBE": 2.94, "optB86b-vdW": 3.13, "r²SCAN in VASP": 3.1}}, "binding energy of the lowest pair, eV": {"r²SCAN": 0.45, "PBEsol": 0.48, "RPBE": 0.43, "optB86b-vdW": 0.43, "r²SCAN in VASP": 0.45}, "activation energy at a fixed concentration of vacancies, eV": {"r²SCAN": 0.66, "PBEsol": 0.66, "RPBE": 0.61, "optB86b-vdW": 0.59, "r²SCAN in VASP": 0.66}, "r²SCAN binding energy of a pair 5.48 Å apart, partly with the quicker settings, eV": 0.02, "the path's highest hop that moves the guest": {"in which": "the guest moves 2.02 Å", "its top over the lowest pair, eV": {"r²SCAN": 0.3, "PBEsol": 0.26, "RPBE": 0.26, "optB86b-vdW": 0.26, "r²SCAN in VASP": 0.3}}, "directions": "That barrier is for travel in all three dimensions.", "agreement": "r²SCAN, PBEsol, RPBE and optB86b-vdW put the migration barrier from 1.03 to 1.15 eV, a spread of 11% of r²SCAN's value."}, "rates": {"about": "Each is log₁₀ of a rate in s⁻¹, as ν exp(−E/kT) with that functional's energy. ν is 4.3 THz, the frequency in a sine-shaped well of the limiting hop's r²SCAN height, length and mass. That leaves out the entropy and the number of equivalent hops, which can add two or more decades, and an error of 0.1 eV is 0.75 decades at 400 °C.", "one pair's passages over the highest saddle": {"100 °C": {"r²SCAN": -2.4, "PBEsol": -2.8, "RPBE": -1.3, "optB86b-vdW": -1.2}, "400 °C": {"r²SCAN": 4.3, "PBEsol": 4.1, "RPBE": 4.9, "optB86b-vdW": 4.9}, "800 °C": {"r²SCAN": 7.4, "PBEsol": 7.3, "RPBE": 7.8, "optB86b-vdW": 7.8}}}, "the lowest form, in r²SCAN": {"form": "The guest is on a site of Si, 0.25 Å from its centre. Empty site: Si (2.3 Å from the guest).", "guest's nearest atoms' distances, Å": {"Ti": [2.65, 2.77, 2.78, 2.87, 2.91], "Si": [2.68, 2.68, 2.75, 2.86, 2.88, 2.98, 3.21, 3.36]}, "guest's Bader charge, e": 1.53, "guest's Bader volume, Å³": 5.8, "guest's moment, μB": 0.0, "relaxation volume, Å³": 6.9, "atoms around the guest (x y z from it, Å)": "Ti -1.42 -0.88 -2.05; Si 2.26 -1.44 0.21; Si -0.06 2.67 0.25; Si -1.29 0.56 2.36; Ti 1.12 -0.79 2.40; Ti 2.42 1.34 0.28; Si -2.45 -1.47 0.20; Ti -2.54 1.30 0.23; Si -1.20 1.85 -1.85; Ti -0.10 -2.90 0.19; Si 1.05 -2.03 -1.92; Si 1.07 1.92 2.34; Si -1.26 -2.09 2.31"}, "the highest saddle, in r²SCAN": {"on a hop in which": "an atom of Si moves 2.55 Å", "that atom's nearest atoms' distances, Å": {"Ti": [2.44, 2.45], "Si": [2.62, 2.62, 2.66, 2.69]}, "guest's nearest atoms' distances, Å": {"Si": [2.6, 2.61, 2.74, 2.75, 2.77, 3.09, 3.14, 3.15, 3.17], "Ti": [2.66, 2.67, 2.81, 2.83, 2.88]}, "guest's Bader charge, e": 1.53, "guest's Bader volume, Å³": 5.3, "guest's moment, μB": 0.0, "relaxation volume, Å³": 9.6, "atoms around the guest (x y z from it, Å)": "Si 1.26 0.64 -2.19; Si -1.25 0.63 2.20; Ti 1.23 -0.76 2.23; Ti -1.23 -0.78 -2.24; Si 2.34 -1.42 0.03; Si -2.35 -1.43 -0.02; Si 0.01 2.77 0.03; Ti -2.45 1.37 0.02; Ti 2.45 1.42 0.03; Ti -0.01 -2.88 0.01; Si -1.15 1.96 -2.09; Si 1.16 -2.03 -2.10; Si -1.17 -2.02 2.11; Si 1.18 2.01 2.14"}, "path": {"about": "Energies here are r²SCAN's with the quicker settings, over form A, which is the lowest with the final ones. These hops can be repeated without end, and each round advances the guest by 2.44 Å along [1 0 -1] on average.", "forms": {"A": {"energy, eV": 0.0, "form": "The guest is on a site of Si, 0.25 Å from its centre. Empty site: Si (2.3 Å from the guest)."}, "B": {"energy, eV": 0.65, "form": "The guest is on a site of Si, 0.01 Å from its centre. Empty site: Si (3.2 Å from the guest)."}, "C": {"energy, eV": 0.39, "form": "The guest is on a site of Si, 0.04 Å from its centre. Empty site: Si (4.2 Å from the guest)."}, "D": {"energy, eV": 0.48, "form": "The guest is on a site of Si, 0.03 Å from its centre. Empty site: Si (4.6 Å from the guest)."}, "E": {"energy, eV": 0.39, "form": "The guest is on a site of Si, 0.03 Å from its centre. Empty site: Si (4.2 Å from the guest)."}, "F": {"energy, eV": 0.62, "form": "The guest is on a site of Si, 0.02 Å from its centre. Empty site: Si (3.2 Å from the guest)."}, "G": {"energy, eV": 0.41, "form": "The guest is on a site of Si, 0.01 Å from its centre. Empty site: Si (5.3 Å from the guest)."}, "H": {"energy, eV": 0.44, "form": "The guest is on a site of Si, 0.01 Å from its centre. Empty site: Si (4.8 Å from the guest)."}, "I": {"energy, eV": 0.37, "form": "The guest is on a site of Si, 0.26 Å from its centre. Empty site: Si (2.4 Å from the guest)."}}, "hops": [{"from": "A", "to": "B", "in which": "an atom of Si moves 2.56 Å", "top, eV": 0.78}, {"from": "B", "to": "C", "in which": "an atom of Si moves 2.69 Å", "top, eV": 0.98}, {"from": "C", "to": "D", "in which": "an atom of Si moves 2.71 Å", "top, eV": 0.91}, {"from": "D", "to": "E", "in which": "an atom of Si moves 2.65 Å", "top, eV": 0.77}, {"from": "E", "to": "F", "in which": "an atom of Si moves 2.68 Å", "top, eV": 0.97}, {"from": "F", "to": "G", "in which": "an atom of Si moves 2.63 Å", "top, eV": 0.9}, {"from": "G", "to": "H", "in which": "an atom of Si moves 2.55 Å", "top, eV": 1.12}, {"from": "H", "to": "I", "in which": "an atom of Si moves 2.63 Å", "top, eV": 0.72}, {"from": "I", "to": "H", "in which": "an atom of Si moves 2.63 Å", "top, eV": 0.72}, {"from": "H", "to": "G", "in which": "an atom of Si moves 2.55 Å", "top, eV": 1.12}, {"from": "G", "to": "F", "in which": "an atom of Si moves 2.63 Å", "top, eV": 0.9}, {"from": "F", "to": "E", "in which": "an atom of Si moves 2.68 Å", "top, eV": 0.97}, {"from": "E", "to": "D", "in which": "an atom of Si moves 2.65 Å", "top, eV": 0.77}, {"from": "D", "to": "C", "in which": "an atom of Si moves 2.71 Å", "top, eV": 0.91}, {"from": "C", "to": "B", "in which": "an atom of Si moves 2.69 Å", "top, eV": 0.98}, {"from": "B", "to": "A", "in which": "an atom of Si moves 2.56 Å", "top, eV": 0.78}, {"from": "A", "to": "A", "in which": "the guest moves 2.02 Å", "top, eV": 0.29}]}, "run_times": ["r²SCAN relaxation of the perfect supercell, in our DFT code (96 atoms): 31 s on 16 vCPUs (AMD EPYC).", "r²SCAN single points at the full cutoff, on the fine mesh with a search for lower electronic states, and on the coarse mesh, in our DFT code, 11 runs (95 to 96 atoms): 334 to 2,054 s each on 16 vCPUs (AMD EPYC, Intel Xeon).", "single points in PBEsol, RPBE, optB86b-vdW, in our DFT code, 4 runs (95 to 96 atoms): 45 to 2,583 s each on 8 vCPUs (AMD EPYC, Intel Xeon).", "relaxations of a reference crystal or molecule in each functional, in our DFT code, 8 runs (2 to 8 atoms): 5 to 85 s each on 8 vCPUs (AMD EPYC).", "a search for forms and paths with the learned potential PET-OMat-S 1.0, which only proposes structures (95 atoms): 262 s on 8 vCPUs (Intel Xeon).", "a stretch of the search for the lowest path, which is many r²SCAN relaxations and elastic bands, in our DFT code, 2 runs (95 atoms): 1,411 to 2,724 s each on 16 vCPUs (AMD EPYC, Intel Xeon).", "a search for single sites' forms with the learned potential PET-OMat-S 1.0, which only proposes structures, 2 runs (95 to 96 atoms): 52 to 204 s each on 4 vCPUs (AMD EPYC).", "r²SCAN relaxations of one site, in our DFT code, 2 runs (95 to 96 atoms): 31 to 213 s each on 8 vCPUs (AMD EPYC)."]}